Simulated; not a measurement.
{"formula": "YRuCuSi2", "space_group": "I-4m2", "property": "orbital make-up of the electronic states", "method": {"name": "r²SCAN, with Löwdin's projections of the states", "program": "our DFT code", "known_error": "In our tests on 61 crystals, our DFT code and VASP agreed within 0.05 eV on a centre and 1 point on a share nine times in ten, but another choice of orbitals often changes a share by 10 to 60% of itself, and typically moves a centre by 0.1 eV, or by 0.3 for an early metal's d and 0.7 for a metal's p."}, "notes": ["Our DFT code projects the states on free atoms' orbitals, made orthogonal by Löwdin's method, and our own script averages over energy, so counts and shares are approximate.", "A shell's centre is the mean energy of the middle 80% of its filled states, over all its element's atoms, and its marks are the means around their 10% and 90% points. Its count includes its share of the bonds, so a formally empty shell has one too.", "Energies are from the Fermi level, and states are counted down to −12 eV, or −17 for Y 4d and Si 3p. A shell may have gaps between its marks, so its centre is a mean and needn't be a level. Weight in a distant band can pull a mark far out, and the centre too.", "Densities of states are of both spins, and are converged to about 5%, except beside narrow peaks and in dips. Those at the Fermi level are averaged over about 0.1 eV, so beside a steep edge they take in its tail.", "The rest of the states lies in shells that aren't named, such as most elements' outer s, or in no orbital, as between the atoms. Most metals' empty p shells aren't projected on, so their neighbours' counts and shares take in part of that weight.", "The d shell of Y is wide enough to take in part of the neighbours' states, so its weight in the filled states and at the Fermi level can be too high."], "structure": {"cell": {"a": 3.988, "c": 10.031}, "sites": [["Y", "2a", 0, 0, 0], ["Ru", "2c", 0, 0.5, 0.25], ["Cu", "2d", 0, 0.5, 0.75], ["Si", "4e", 0, 0, 0.3798]], "relaxed_in": "r²SCAN", "starting_structure": "a calculated one from the Open Quantum Materials Database"}, "values": {"filled_shells": {"Y 4d": {"electrons_per_atom": 2.2, "centre_eV": -2.87, "lower_mark_eV": -8.1, "upper_mark_eV": -0.4}, "Ru 4d": {"electrons_per_atom": 7.6, "centre_eV": -2.7, "lower_mark_eV": -5.3, "upper_mark_eV": -0.7}, "Cu 3d": {"electrons_per_atom": 9.6, "centre_eV": -4.01, "lower_mark_eV": -5.0, "upper_mark_eV": -2.7}, "Si 3p": {"electrons_per_atom": 3.0, "centre_eV": -3.81, "lower_mark_eV": -6.7, "upper_mark_eV": -1.1}}, "states_at_the_fermi_level_per_eV_per_atom": 0.44, "mean_states_per_eV_per_atom_in_ranges_from_the_fermi_level": {"−1.5 to 0 eV": 0.52, "−0.3 to 0 eV": 0.52, "0 to 0.3 eV": 0.58, "0 to 1.5 eV": 0.42}, "shares_at_the_fermi_level_percent": {"Ru 4d": 40, "Si 3p": 21, "Y 4d": 20, "Cu 3d": 8, "the rest": 11}, "states_at_the_fermi_level_per_eV_per_atom_of_its_element": {"Y 4d": 0.43, "Ru 4d": 0.87, "Cu 3d": 0.18, "Si 3p": 0.23}}, "ground_state": {"method": "r²SCAN", "program": "our DFT code", "energy_above_hull_meV_per_atom": 84, "magnetic_order": "none"}, "notes_on_the_results": {"notes": ["Within 1.5 eV of the Fermi level the density of states, per eV and atom and averaged over about 0.1 eV, is highest (0.75) at −1.15 eV. It stays above half of that from −1.38 to +0.88 eV. Within 1.5 eV of the Fermi level it is lowest (0.21) at the upper end of that range."]}, "run_times": {"this_property": ["Our DFT code, r²SCAN single point with density of states (5 atoms, 10×10×10 k-mesh, 18×18×18 k-mesh for the density of states): 55 s on 4 vCPUs (AMD EPYC)."]}}